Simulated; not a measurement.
{"formula": "Ag2CdSnSe4", "space_group": "I-42m", "property": "Seebeck coefficient against doping and temperature", "of": {"carriers": "electrons"}, "method": {"name": "Boltzmann equation at a constant relaxation time, on HSE06's bands with spin–orbit coupling, as our own script fitted them to its levels and r²SCAN's", "program": "The DFT code and BoltzTraP2 26.3.1", "known_error": "In our tests on five undoped semimetals at 300 K, it had the wrong sign in two, and missed the measured coefficients by 8 to 79 μV/K, while it gave another, Fe₂VAl, a false gap of about 1 eV. In later tests with the DFT code on ScAs and WSi₂, whose bands overlap by over 1 eV, it had the right signs, and missed their small coefficients by up to 7 μV/K. In our tests on 16 doped crystals with gaps under 1 eV in r²SCAN, it missed 66 measured coefficients by 20 μV/K in the median, and nine in ten by under 70."}, "notes": ["BoltzTraP2 interpolated the bands from 112 k-points that symmetry leaves distinct, and misses further points near the edges by about 1 meV.", "Each mass is that of one parabolic band with as many electrons and the same conductivity or Seebeck coefficient. Those are of the electrons alone, and count the undoped crystal's own among them.", "The values without an axis are for grains of all orientations side by side.", "While one sign of carrier conducts, the coefficient depends on how the relaxation time changes with energy, and not on its length. The second set of values has scattering in proportion to the density of states, which in doped crystals missed measurements by more, nearly always falling short, and sometimes had the wrong sign.", "The highest power factor is sought among the dopings of 10¹⁷ to 10²¹ per cm³ that give the coefficient the carriers' own sign, and leave the Fermi level within 0.5 eV of the gap.", "Doping only moves the Fermi level in the static crystal's bands, which is crude at 10²¹ per cm³. Phonon drag and polarons are left out, and whether the crystal can be so doped or so heated isn't calculated.", "The remaining notes are on the crystal's structure and ground state.", "The ground state's two gaps alone don't show whether spin–orbit coupling has inverted the bands.", "r²SCAN+rVV10 puts Cu's and Ag's filled d levels too high, so such a compound's gap is typically 0.6 to 1.1 eV too narrow, and can close."], "caution": "Some of these results are doubtful; see the notes after them.", "structure": {"cell": {"a": 5.971, "c": 12.358}, "sites": [["Ag", "4d", 0, 0.5, 0.25], ["Cd", "2a", 0, 0, 0], ["Sn", "2b", 0, 0, 0.5], ["Se", "8i", 0.2422, 0.2422, 0.376]], "relaxed_in": "r²SCAN+rVV10", "starting_structure": "a calculated one from the Open Quantum Materials Database"}, "values": {"net_doping_per_cm3": [1e+18, 1e+19, 1e+20, 1e+21], "seebeck_coefficient_microvolt_per_K": {"300 K": [-196, -67, null, null], "600 K": [-290, -126, -43, null], "900 K": [-322, -173, -67, null]}, "seebeck_coefficient_with_scattering_by_density_of_states_microvolt_per_K": {"300 K": [-142, -29, null, null], "600 K": [-224, -67, 0, null], "900 K": [-269, -103, -3, null]}, "seebeck_coefficient_by_axis_microvolt_per_K": {"a": {"300 K": [-195, -67, null, null], "600 K": [-289, -125, -43, null], "900 K": [-321, -172, -67, null]}, "c": {"300 K": [-197, -68, null, null], "600 K": [-292, -127, -44, null], "900 K": [-326, -175, -68, null]}}, "conductivity_over_relaxation_time_1e18_per_ohm_m_s": {"300 K": [0.27, 2.2, null, null], "600 K": [0.23, 2.0, 12, null], "900 K": [0.23, 1.9, 12, null]}, "conductivity_over_relaxation_time_by_axis_1e18_per_ohm_m_s": {"a": {"300 K": [0.28, 2.2, null, null], "600 K": [0.24, 2.1, 12, null], "900 K": [0.24, 1.9, 12, null]}, "c": {"300 K": [0.25, 2.1, null, null], "600 K": [0.22, 1.9, 12, null], "900 K": [0.22, 1.8, 12, null]}}, "undoped_seebeck_coefficient_microvolt_per_K": {"600 K": -413, "900 K": -269}, "undoped_seebeck_coefficient_with_scattering_by_density_of_states_microvolt_per_K": {"600 K": -549, "900 K": -358}, "undoped_seebeck_coefficient_by_axis_microvolt_per_K": {"a": {"600 K": -406, "900 K": -262}, "c": {"600 K": -430, "900 K": -284}}, "undoped_conductivity_over_relaxation_time_1e18_per_ohm_m_s": {"600 K": 0.0052, "900 K": 0.087}, "undoped_conductivity_over_relaxation_time_by_axis_1e18_per_ohm_m_s": {"a": {"600 K": 0.0054, "900 K": 0.09}, "c": {"600 K": 0.0049, "900 K": 0.083}}, "undoped_carriers_of_each_sign_per_cm3": {"600 K": 1.9e+16, "900 K": 3.6e+17}, "fermi_level_above_the_conduction_band_bottom_eV": {"300 K": [0.02, 0.15, null, null], "600 K": [-0.04, 0.13, 0.5, null], "900 K": [-0.11, 0.1, 0.48, null]}, "conductivity_mass_in_electron_masses": {"300 K": [0.1, 0.13, null, null], "600 K": [0.12, 0.14, 0.23, null], "900 K": [0.14, 0.15, 0.24, null]}, "seebeck_mass_in_electron_masses": {"300 K": [0.093, 0.11, null, null], "600 K": [0.1, 0.11, 0.16, null], "900 K": [0.11, 0.12, 0.17, null]}, "highest_power_factor_over_relaxation_time_1e10_W_per_m_K2_s": {"300 K": 1.1, "600 K": 3.2, "900 K": 5.8}, "doping_at_that_power_factor_per_cm3": {"300 K": 3e+18, "600 K": 9e+18, "900 K": 2e+19}, "seebeck_coefficient_at_that_power_factor_microvolt_per_K": {"300 K": -128, "600 K": -132, "900 K": -131}, "gap_of_these_bands_eV": 0.65}, "ground_state": {"method": "r²SCAN+rVV10", "program": "dft", "energy_above_hull_meV_per_atom": 14, "magnetic_order": "none"}, "notes_on_the_results": {"notes": ["The bands are r²SCAN's, corrected by a fit to HSE06's own levels at 35 k-points. Near the edges the fit misses a point that is left out of it by about 6 meV, on average.", "The bands have a gap of 0.65 eV, against a gap of 0.12 eV in r²SCAN with spin–orbit coupling. HSE06 was made self-consistent on a thin k-mesh, which can widen a narrow gap by about 0.05 eV.", "Within 0.3 eV of their bottom, the conduction bands have minima at Γ (one valley).", "The undoped crystal's own electrons and holes change the coefficient by 10 μV/K or more up to 10¹⁸ per cm³ at 900 K, and the second set's often at heavier doping and lower temperature too. Those values hang on the gap, and on giving electrons and holes the same relaxation time.", "The undoped values hang on the gap, and the coefficient above all on the assumption that electrons and holes have the same relaxation time. At 600 K they hold only for a perfect crystal, since a real one's defects can outnumber so few carriers. At 300 K the gap is too wide for the sums to give them.", "A null Seebeck coefficient at one doping is where the Fermi level would lie over 0.5 eV beyond the gap, which wasn't calculated.", "The remaining notes are on the crystal's structure and ground state.", "Learned potentials relaxed some other structures of this formula and put them higher, and DFT didn't calculate them, so one may still be lower."]}, "run_times": {"this_property": ["r²SCAN single point, 2 runs (8 atoms): 10 s (75 k-points) and 15 s (200 k-points) on 4 vCPUs (AMD EPYC).", "r²SCAN single point with band energies, 3 runs (8 atoms, 147 k-points): from 15 s (bands at 3 k-points) to 24 s (bands at 70 k-points) on 4 vCPUs (AMD EPYC), summing to 54 s.", "r²SCAN+SOC single point with band energies, 4 runs (8 atoms, 75 k-points): from 16 s (bands at 12 k-points) to 37 s (bands at 81 k-points) on 16 vCPUs (AMD EPYC), summing to 95 s.", "r²SCAN+SOC single point with band energies, 2 runs (8 atoms, 75 k-points): 23 s (bands at 4 k-points) and 37 s (bands at 5 k-points) on 4 vCPUs (AMD EPYC).", "Gaussian-process model of a hybrid's correction to the bands, 3 runs: 1 to 2 s each on 4 vCPUs, summing to 4 s.", "HSE06+SOC single point with band energies, 2 runs (8 atoms, 16 k-points, light settings): 4.3 min (bands at 12 k-points) and 6.0 min (bands at 18 k-points) on 16 vCPUs (AMD EPYC).", "BoltzTraP2, band interpolation and Boltzmann transport (8 atoms, 8 bands, 112 irreducible k-points): 7 s on 4 vCPUs (AMD EPYC).", "BoltzTraP2, band interpolation and search for valleys (8 atoms, 8 bands, 112 irreducible k-points): 8 s on 4 vCPUs (AMD EPYC).", "Together these used 3.4 vCPU-hours."]}}